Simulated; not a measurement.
{"formula": "CaGa2P2", "space_group": "P6_3/mmc", "property": "refractive index and optical absorption", "method": {"name": "r²SCAN by independent particles, moved to HSE06's gap, without excitons, local fields, phonons or spin–orbit coupling", "program": "dft", "known_error": "In our tests on 54 crystals with direct gaps over 1.2 eV, it missed the refractive index measured below the gap by 3% on average, while Abbe numbers were about a quarter too high, and absorption near the edge was often only half the measured."}, "caution": "Some of these results are doubtful; see the notes after them.", "structure": {"cell": {"a": 3.839, "c": 16.397}, "sites": [["Ca", "2a", 0, 0, 0], ["Ga", "4f", "1/3", "2/3", 0.1754], ["P", "4f", "1/3", "2/3", 0.6154]], "relaxed_in": "r²SCAN", "starting_structure": "a calculated one from the Materials Project"}, "values": {"refractive_index_at_long_wavelengths": 3.19, "electronic_permittivity": 10.2, "refractive_index_at_589_nm": 3.71, "refractive_index_at_589_nm_by_polarisation": {"across c": 3.58, "along c": 3.95}, "birefringence_at_long_wavelengths": 0.107, "birefringence_at_589_nm": 0.364, "abbe_number": null, "onset_of_direct_absorption_at_1_per_μm_eV": 1.82, "onset_above_band_gap_eV": 1.06, "onset_of_direct_absorption_at_10_per_μm_eV": 2.69, "direct_absorption_at_589_nm_per_μm": 2.4, "efficiency_of_an_ideal_solar_cell_0.5_μm_thick_by_direct_absorption_percent": 8.5}, "ground_state": {"method": "r²SCAN", "program": "dft", "energy_above_hull_meV_per_atom": 0, "magnetic_order": "none"}, "notes_on_the_results": {"notes": ["Every transition is moved up by 0.28 eV, which makes the least direct gap 1.58 eV, as in HSE06. The band gap in HSE06 is 0.76 eV, and without phonons nothing is absorbed between the two.", "The transition across r²SCAN's least direct gap, at Γ, is allowed: its Kane energy 2|p|²/m is 3.2 eV, as a mean over polarisations (0.00 across c and 9.7 along c).", "Some polarisation reaches 1 per μm at 1.63 eV, and at 2.24 eV all of them do, a spread of 0.61 eV. By axis, it is first reached at 2.24 eV across c and 1.63 eV along c.", "Up to 9 eV, the mean ε₂, smoothed, has a peak of 23 at 4.0 eV.", "Light of 589 nm lies above the direct gap, so the index there is the real part of a complex one, which we haven't tested and which can change fast with the wavelength. The mean index rises by 0.4038 from 656 to 486 nm, for an Abbe number of 6.7, which doesn't count, since the crystal absorbs at or near those wavelengths.", "Sunlight (AM1.5G) offers 57.1 mA/cm² above the band gap of 0.76 eV, of which a film 500 nm thick on a mirror, with no reflection at its front, absorbs 20.4. With only the radiative loss of a perfect absorber with that gap, a film's efficiency would be 8.5%. That counts only direct absorption. With so indirect a gap a real film also absorbs with a phonon's help, as silicon does, and could be far more efficient.", "The onsets share the error of HSE06's gap. In our tests on 27 semiconductors to which it gave under 1 eV, HSE06 missed the measured gap by 0.2 eV on average.", "The remaining notes are on the crystal's structure and ground state.", "In r²SCAN, a gap as narrow as this crystal's is often half the real one, or less."]}, "run_times": {"this_property": ["HSE06 single point with band energies (10 atoms, 98 k-points, bands at 1 k-point): 26 s on 16 vCPUs (AMD EPYC).", "r²SCAN single point with independent-particle optics, 2 runs (10 atoms, 243 k-points): 14 s (1 k-point for the optics, 25 empty bands) and 8.0 min (51 empty bands) on 4 vCPUs (Intel Xeon).", "Together these used 40 vCPU-minutes."]}}